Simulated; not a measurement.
{"formula": "Pd2PtTe6", "space_group": "C2/m", "property": "optical response and colour of a metal", "method": {"name": "r²SCAN+rVV10", "program": "dft", "known_error": "In our tests on 21 metals, its reflectance near 633 nm missed the measured one by 4 percentage points in the median, but by 19 to 28 in copper, TiN and AuAl₂, and in an earlier test by 38 in VN."}, "notes": ["The spectrum is that of independent particles, without local fields or spin–orbit coupling. The free electrons' damping isn't calculated, but taken as 0.1 eV. The transitions between bands are smeared by 0.1 eV, and their lifetimes, which would smooth peaks and dips, are left out.", "A reflectance is a flat surface's at normal incidence, and the colour is that of its mirror reflection in daylight. They and ε are means over polarisations. The film is free-standing and has that mean ε, and the sunlight is AM1.5G. The sphere is far smaller than the wavelength, and a value for a range is a mean over photon energy.", "Local fields would change ε most for light polarised perpendicular to its layers.", "The lowest plasmon is taken as the first energy at which ε₁ rises through zero with an ε₂ under 2, or under 5 if that zero is sharp. The strongest peak of energy loss can lie far higher."], "values": {"unscreened_plasma_energy_of_free_electrons_eV": 3.43, "least_unscreened_plasma_energy_over_polarisations_eV": 2.96, "polarisation_of_plasmon_and_onset": "in the direction in which the crystal conducts best", "lowest_plasmon_eV": 3.84, "interband_onset_eV": null, "width_of_clear_window_above_plasmon_eV": 0.0, "reflectance_percent": {"450 nm": 57, "550 nm": 55, "633 nm": 56, "650 nm": 56}, "permittivity_at_633_nm": {"ε1": -0.05, "ε2": 23}, "interband_ε2": {"0.5 eV": 19, "0.75 eV": 26, "1 eV": 23, "1.25 eV": 24, "1.5 eV": 25, "2 eV": 23, "3 eV": 9.8, "5 eV": 5.4}, "plasmonic_quality_−ε1/ε2_at_633_nm": 0.0, "colour_CIELAB": {"L*": 79, "a*": 0, "b*": -1, "C*": 1}, "sunlight_absorbed_by_an_opaque_piece_percent": 45, "daylight_through_a_10_nm_film_percent": 22, "width_of_hyperbolic_range_eV": 0.0, "absorption_of_a_small_sphere_in_water_um2_per_um3": {"400 to 700 nm": 17, "700 to 1350 nm": 5.0}, "mean_interband_ε2_from_800_to_2500_nm": 23}, "structure": {"cell": {"a": 16.662, "b": 3.974, "c": 7.323, "beta": 98.07}, "sites": [["Pd", "4i", 0.3333, 0, 0.668], ["Pt", "2a", 0, 0, 0], ["Te", "4i", 0.1618, 0, 0.0818], ["Te", "4i", 0.1712, 0, 0.5822], ["Te", "4i", 0.4956, 0, 0.7528]], "relaxed_in": "r²SCAN+rVV10", "starting_structure": "a calculated one from the Alexandria database"}, "ground_state": {"method": "r²SCAN+rVV10", "program": "dft", "energy_above_hull_meV_per_atom": 53, "magnetic_order": "none"}, "notes_on_the_results": {"notes": ["The free electrons' plasma energy is 3.43 eV (3.8 along c, 3.5 along b and 3.0 perpendicular to the bc plane). The plasmon is given for light polarised in the direction in which the crystal conducts best. That polarisation's ε₁ first rises through zero at 0.66 eV, but with an ε₂ of 25 that is too damped to count as a plasmon. The lowest zero that is sharp, or has little loss, is the plasmon at 3.84 eV.", "Up to 8 eV, the mean ε₂ of the transitions between bands has local peaks of 27 at 0.8 eV and 8.2 at 5.4 eV. For light polarised in the direction in which the crystal conducts best, the ε₂ of the transitions between bands is already over 1 at 0.3 eV, the lowest energy that is looked at, so no onset is given. It is over 1 at the plasmon, so no clear window, in which it would stay under 1, opens there.", "At 633 nm, by axis, ε is −3.1 + 26i at 31° from c, 1.3 + 26i along b and 1.6 + 18i at 23° from a. Depending on the polarisation, the reflectance runs from 50 to 60%, a contrast of 11 points by the unrounded values.", "Between 0.5 and 5 eV, a small sphere of it in water absorbs with its most prominent peak at 3.67 eV, where its cross-section for each volume is 75 μm² per μm³ and ε is −2.9 + 4.6i for the polarisation that absorbs most. The sphere's plasmon needs ε₁ near −3.5 and a small ε₂.", "From 6.30 eV to 7.57 eV, ε₁ is negative for one polarisation and positive for another, and that is the widest of several such stretches. But to count as hyperbolic it has to be larger in size than ε₂ in both, and no such range is 0.05 eV wide. Within that stretch it comes nearest at 6.80 eV, where ε is −1.7 + 5.2i along b and 1.1 + 3.3i at 36° from c."]}, "run_times": {"this_property": ["r²SCAN+rVV10 single point with independent-particle optics (9 atoms, 270 k-points, 158 bands, k·p interpolation between the k-points): 66 s on 16 vCPUs (AMD EPYC)."]}}